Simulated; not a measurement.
{"material": "Pbam Y₄C₅(010) on Pm-3m TiRu(111)", "family": "joints between two conductors", "design": {"substrate": "TiRu", "film": "Y4C5", "fit": 1}, "method": "One abrupt interface between two stoichiometric slabs in vacuum, at 0 K, with the film strained to the substrate. Indices are on the axes of each space group's standard setting. Each crystal was relaxed beforehand in r²SCAN+rVV10 in VASP. The learned potential PET-MAD ranked its faces and endings, and with D3 chose the arrangement, and but for magnetic metals and some other magnets set the film's thinning and inner displacements and each slab's far face, which DFT holds as they are. r²SCAN+rVV10 in our DFT code (PAW, 480 eV, dipole correction) relaxed up to 6 Å on each side of the interface, and the same atoms of each slab alone, for up to three pairs of endings. The values are those of the pair with the highest work of separation less the cost of its two cuts, which is the potential's less what the bare slabs gain in DFT.", "check_against_measurements": {"summary": "The works were compared with published values for 30 pairs. The 6 pairs of solid elements, whose values rest on estimated surface energies, were 0.27 J/m² off (root mean square), but the 24 of a metal on a carbide, nitride or boride, mostly measured as liquid drops and then raised by 28% (the median by which the solid metals' calculated surface energies exceed their liquids' measured surface tensions), were 1.3 J/m² too high on average, and their differences hardly beat predicting none (1.15 against 1.26 J/m²). The work functions of 41 faces, nearly all of elements, were 0.31 eV off, and 0.11 eV too low on average. Works between other compounds, and the distance, are unchecked. About a fifth of the library was added after this comparison: most of its magnets, ordered alloys and semimetals, every crystal of over 24 atoms, and those with Pr, Nd or a noble gas.", "properties": {"work of separation": {"bar": "missed, with an error in a change of 1.18 J/m², against a bar of 0.45 and 1.44 for predicting no change", "least_change_taken_as_resolved": "1.45 J/m²"}, "contact potential": {"bar": "missed, with an error in a change of 0.41 eV, against a bar of 0.30 and 0.82 for predicting no change", "least_change_taken_as_resolved": "0.45 eV"}}}, "warnings": ["Nothing tests how far the two crystals would react in time, or whether this interface could be grown. Other faces, endings or oxygen contents can give very different values."], "substrate": {"formula": "TiRu", "space_group": "Pm-3m", "lattice_lengths_A": [3.064, 3.064, 3.064], "face": "(111)", "cells_in_the_ending": 1, "outer_planes_before_relaxing": "Ru, Ti at 0.9 Å, Ru at 1.8 Å, Ti at 2.7 Å", "on_the_relaxed_bare_face": "each element's outermost atom lies at a depth of 0.0 Å for Ru and 0.7 Å for Ti", "bare_work_function_eV": 4.23}, "film": {"formula": "Y4C5", "space_group": "Pbam", "lattice_lengths_A": [6.567, 11.939, 3.661], "face": "(010)", "cells_in_the_ending": 1, "outer_planes_before_relaxing": "C, Y at 0.5 Å, C at 0.9 Å, C at 1.3 Å", "on_the_relaxed_bare_face": "each element's outermost atom lies at a depth of 0.0 Å for C and 0.4 Å for Y", "note": "The lattice lengths are the unstrained crystal's, and the bare levels the strained film's.", "bare_work_function_eV": 2.93}, "fit": "2 cells of Y₄C₅(010) on 3 of TiRu(111), with [101] along [1-21], in 48.8 Å² and 78 atoms; the film is strained by +2.5% and −1.0% in the plane and −0.1% along its normal", "values": {"work_of_separation_J_per_m2": 3.86, "shortest_distance_across_A": 1.93, "contact_potential_eV": -1.31}, "standard_errors": {}, "definitions": {"work_of_separation_J_per_m2": "The energy to part the interface into two relaxed slabs, with the film still strained.", "shortest_distance_across_A": "The shortest distance between an atom of the substrate and one of the film.", "contact_potential_eV": "The film's work function less the substrate's, on the bare faces that join."}, "search": ["the learned potential PET-MAD, with D3's dispersion, relaxed 32 placings of 4 pairs of endings, and has a work of separation of 4.11 J/m² for this one", "TiRu ends, before relaxing and in one cell of its face, in Ru, Ti at 0.9 Å, Ru at 1.8 Å, Ti at 2.7 Å", "Y₄C₅ ends, before relaxing and in one cell of its face, in C, Y at 0.5 Å, C at 0.9 Å, C at 1.3 Å"], "other_endings": ["in the same DFT with Y₄C₅ ending in Y, C at 0.5 Å, Y at 1.0 Å, C at 2.4 Å, which ranks 0.41 J/m² behind: contact potential −1.11 eV and work of separation 3.47 J/m², with a bare work function of 3.12 eV for Y₄C₅ and C–Ru nearest across (its joined cell's furthest atom, of Y, moved 0.51 Å)", "in the same DFT with TiRu ending in Ti, Ru at 0.9 Å, Ti at 1.8 Å, Ru at 2.7 Å, which ranks 0.71 J/m² behind: contact potential −0.58 eV and work of separation 3.17 J/m², with a bare work function of 3.50 eV for TiRu and C–Ti nearest across (its joined cell's furthest atom, of C, moved 0.51 Å)"], "bonding": "shortest distance across 1.93 Å (C–Ru, the film's atom first); contacts within 1.17 times their covalent radii and 0.7 Å of both atoms' shortest: C–Ru 8.2 per nm² at 1.93–2.32 Å, C–Ti 6.2 per nm² at 2.15–2.31 Å, Y–Ru 2.1 per nm² at 2.64 Å", "structure": {"cell_A": [[0.0, 7.504, 0.0], [-6.499, -3.752, 0.0], [0.0, 0.0, 35.84]], "symbols": "Ti Ru Ti Ru Ti Ru Ti Ru Ti Ru Ti Ru Ti Ru Ti Ru Ti Ru Ti Ru Ti Ru Ti Ru Ti Ru Ti Ru Ti Ru Ti Ru Ti Ru Ti Ru Ti Ru Ti Ru Ti Ru Y C Y C Y C C Y C Y C Y C Y C C Y C Y C Y C Y C C Y C Y C Y C Y C C Y C", "substrate_atoms": 42, "positions_from_the_learned_potential_A": [[-4.33, 2.5, 6.57], [-2.17, 1.25, 7.42], [-4.33, 0.0, 8.11], [-4.33, 2.5, 9.07], [-2.17, 1.25, 9.93], [-4.33, -0.0, 10.83], [-4.33, 2.5, 11.72], [-2.17, 1.25, 12.6], [-4.32, 0.01, 13.51], [-4.32, 2.5, 14.33], [-2.14, 1.24, 15.29], [-4.31, -0.02, 16.08], [-4.28, 2.52, 17.03], [-2.13, 1.14, 17.83], [-6.5, -1.25, 6.57], [-4.33, 5.0, 7.42], [-6.5, -3.75, 8.11], [-0.0, 2.5, 9.07], [-4.33, -2.5, 9.93], [-6.5, 3.75, 10.83], [-6.5, -1.25, 11.72], [-4.33, -2.5, 12.6], [-0.01, 7.5, 13.51], [-0.01, 2.51, 14.35], [-4.35, -2.48, 15.23], [-6.48, 3.74, 16.07], [-0.03, 2.47, 17.2], [-4.52, -2.45, 17.86], [-2.17, 6.25, 6.57], [-0.0, 5.0, 7.42], [-2.17, 3.75, 8.11], [-2.17, 6.25, 9.07], [-0.0, 5.0, 9.93], [-2.17, 3.75, 10.83], [-2.17, 6.25, 11.72], [-0.0, 5.0, 12.6], [-2.17, 3.74, 13.5], [-2.17, 6.25, 14.35], [-0.01, 5.0, 15.22], [-2.22, 3.76, 16.12], [-2.17, -1.21, 17.14], [-6.47, 1.24, 17.55], [-2.08, -0.14, 29.27], [-2.97, 5.16, 28.78], [-3.77, 2.79, 28.38], [-2.57, 0.72, 27.07], [-0.04, 0.08, 26.47], [-4.09, 3.34, 26.11], [-2.49, 0.58, 25.75], [-1.66, 2.9, 25.27], [-4.24, 3.6, 24.82], [-2.17, -0.02, 23.4], [-1.32, 2.29, 22.96], [-3.74, 2.74, 22.52], [-1.74, -0.76, 20.67], [-0.97, 1.68, 20.61], [-3.48, 2.19, 20.32], [-1.87, -0.59, 19.32], [-2.45, 4.36, 19.49], [-3.51, 2.01, 19.0], [-5.33, -2.02, 29.27], [-6.22, 3.28, 28.78], [-0.53, 4.67, 28.38], [-5.82, -1.16, 27.07], [-3.29, -1.79, 26.47], [-0.84, 5.22, 26.11], [-5.74, -1.3, 25.75], [-4.91, 1.02, 25.27], [-0.99, 5.48, 24.82], [-5.38, -1.88, 23.43], [-4.56, 0.41, 22.95], [-0.46, 4.6, 22.49], [-4.93, -2.69, 21.08], [-4.21, -0.18, 20.43], [-0.12, 4.01, 20.3], [-4.86, -2.53, 19.76], [-5.87, 2.76, 19.64], [-0.07, 3.58, 19.03]], "relaxed_positions_A": [[-4.33, 2.5, 6.57], [-2.17, 1.25, 7.42], [-4.33, 0.0, 8.11], [-4.33, 2.5, 9.07], [-2.17, 1.25, 9.93], [-4.33, -0.0, 10.83], [-4.33, 2.5, 11.72], [-2.17, 1.25, 12.6], [-4.32, 0.01, 13.5], [-4.32, 2.5, 14.33], [-2.15, 1.24, 15.28], [-4.32, -0.03, 16.07], [-4.26, 2.53, 17.02], [-2.13, 1.14, 17.8], [-6.5, -1.25, 6.57], [-4.33, 5.0, 7.42], [-6.5, -3.75, 8.11], [-0.0, 2.5, 9.07], [-4.33, -2.5, 9.93], [-6.5, 3.75, 10.83], [-6.5, -1.25, 11.72], [-4.33, -2.5, 12.6], [-0.01, 7.5, 13.5], [-0.02, 2.5, 14.35], [-4.34, -2.48, 15.21], [-6.47, 3.75, 16.09], [-0.04, 2.47, 17.15], [-4.53, -2.42, 17.88], [-2.17, 6.25, 6.57], [-0.0, 5.0, 7.42], [-2.17, 3.75, 8.11], [-2.17, 6.25, 9.07], [-0.0, 5.0, 9.93], [-2.17, 3.75, 10.83], [-2.17, 6.25, 11.72], [0.0, 5.0, 12.6], [-2.16, 3.74, 13.49], [-2.16, 6.25, 14.35], [-0.01, 5.0, 15.22], [-2.21, 3.77, 16.11], [-2.17, -1.2, 17.12], [-6.46, 1.22, 17.56], [-2.1, -0.15, 29.29], [-2.99, 5.15, 28.8], [-3.79, 2.78, 28.4], [-2.59, 0.7, 27.1], [-0.06, 0.07, 26.49], [-4.1, 3.33, 26.14], [-2.51, 0.57, 25.77], [-1.68, 2.89, 25.3], [-4.25, 3.59, 24.84], [-2.19, -0.03, 23.41], [-1.33, 2.29, 22.98], [-3.76, 2.73, 22.53], [-1.78, -0.77, 20.69], [-0.98, 1.66, 20.66], [-3.49, 2.17, 20.32], [-1.9, -0.59, 19.33], [-2.47, 4.36, 19.49], [-3.56, 2.02, 19.0], [-5.35, -2.03, 29.29], [-6.24, 3.27, 28.8], [-0.54, 4.66, 28.4], [-5.84, -1.17, 27.1], [-3.3, -1.8, 26.49], [-0.85, 5.21, 26.14], [-5.75, -1.31, 25.77], [-4.93, 1.01, 25.3], [-1.0, 5.47, 24.84], [-5.4, -1.89, 23.45], [-4.58, 0.4, 22.97], [-0.48, 4.59, 22.51], [-4.91, -2.71, 21.09], [-4.23, -0.18, 20.46], [-0.15, 3.97, 20.31], [-4.9, -2.52, 19.77], [-5.91, 2.78, 19.61], [-0.1, 3.57, 19.03]], "largest_force_eV_per_A": 0.029}, "run_times": ["structure search with the learned potential PET-MAD and D3 (78 atoms): 221 s on 16 vCPUs (AMD EPYC).", "r²SCAN+rVV10 relaxation of a slab in our DFT code, 7 runs (36 to 78 atoms): 52 to 523 s each on 16 vCPUs (AMD EPYC, Intel Xeon).", "r²SCAN+rVV10 single point of a slab in our DFT code, 7 runs (36 to 78 atoms): 21 to 197 s each on 16 vCPUs (AMD EPYC, Intel Xeon)."]}